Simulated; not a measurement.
{"formula": "Zr3Zn3N", "space_group": "Fd-3m", "property": "surface energy and work function", "of": {"face": "(1 0 0)", "terminations": ["half a plane of Zr, with Zr at 0.76 Å beneath it as cut", "half a plane of Zr, with Zr at 0.76 Å beneath it as cut"]}, "method": {"name": "r²SCAN on a slab", "program": "dft", "known_error": "In our r²SCAN tests, work functions were 0.2 eV too low on average and up to 0.7 (37 faces of 16 crystals), and five elements' mean surface energies within 21% of measurement; compounds' are untested."}, "notes": ["The surface stress is rough: in our test on one face of a metal, it went from 0.8 to 1.9 N/m with the mesh and the thickness.", "The cut leaves half of one plane on each side, and a face that ends in a whole plane can have very different values.", "The cut breaks 27.4 Zr–Zn (2.91 to 3.13 Å), 19.2 Zr–Zr (3.20 Å), 11.0 Zn–Zn (2.59 to 2.74 Å) and 5.5 Zr–N (2.26 Å) bonds per nm², for the two new faces together.", "The slab's two sides end in the same planes, but their atoms may lie differently, so its energy and stress are their means, and any pair of numbers has one for each.", "The slab is bare and stoichiometric. A learned potential (PET-OMat) chose its cut and starting positions, from which r²SCAN relaxed it, with its middle held. A reconstruction may have been missed, and no other thickness was tried."], "values": {"mean_surface_energy_J_per_m2": 2.1, "work_function_eV": [3.23, 3.4], "mean_tensile_surface_stress_averaged_over_directions_N_per_m": 0.8, "outer_atoms_move_out_from_slab_middle_A": [{"Zr": -0.2}, {"Zr": -0.13}]}, "structure": {"origin_choice": 2, "cell": {"a": 12.081}, "sites": [["Zr", "48f", 0.4377, 0.125, 0.125], ["Zn", "16c", 0, 0, 0], ["Zn", "32e", 0.2051, 0.2051, 0.2051], ["N", "16d", 0.5, 0.5, 0.5]], "relaxed_in": "r²SCAN", "starting_structure": "a calculated one from the Materials Project", "slab": {"atoms": 56, "thickness_A": 12.1, "surface_cell": {"a": 8.54, "b": 8.54, "gamma": 90.0}}}, "ground_state": {"method": "r²SCAN", "program": "dft", "energy_above_hull_meV_per_atom": 0, "magnetic_order": "none"}, "notes_on_the_results": {"notes": ["Another cut of this face gives 1.99 J/m², as the mean of its two sides."]}, "run_times": {"this_property": ["The learned potential PET-OMat, first guess at the structure, which DFT may not use (28 atoms): 8 s on 4 vCPUs (Intel Xeon).", "The learned potential PET-OMat, screening and relaxations of candidate slabs, 4 runs: from 67 s (at most 112 atoms, 1 face) to 4.3 min (at most 112 atoms, 6 faces) on 16 vCPUs (AMD EPYC), summing to 10 min.", "r²SCAN relaxation in a fixed cell, 6 runs (cell with vacuum): from 49 s (56 atoms, 25 k-points, 5 steps) to 2.8 min (84 atoms, 15 k-points, 6 steps) on 16 vCPUs (AMD EPYC), summing to 9.8 min.", "r²SCAN single point, 9 runs: from 46 s (56 atoms, 49 k-points, cell with vacuum) to 3.0 min (84 atoms, 35 k-points, cell with vacuum) on 16 vCPUs, summing to 14 min.", "Together these used 9.2 vCPU-hours.", "These runs were for 6 cuts of its faces together."]}}